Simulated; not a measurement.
{"formula": "Zr4PTe5", "space_group": "C2/m", "property": "relaxed structure and formation energy", "method": {"name": "r²SCAN+rVV10", "program": "dft", "known_error": "On compounds with a large volume per atom in our tests, it missed measured formation enthalpies by 0.06 eV per atom and volumes by 1.7% on average. Its competing phases and elements may have used one too. Put on one zero, their energies agreed within 0.13 meV per atom in nine of ten, but about one magnetic run in fifty ended in another state."}, "notes": ["A learned potential took the relaxation's first steps, and DFT finished it. No distortion of lower symmetry was looked for, except any that an order of spins or orbitals brings, so the crystal may be unstable against one.", "The values with spin–orbit coupling rest on a further run, with no atom moved. All the others leave it out.", "The hull is built from a list of measured and predicted phases of these elements, in the same method. Most of those were relaxed by a learned potential and then loosely by DFT, which in a few left the potential's cell as it was.", "In our tests the cohesive energies of 22 transition metals missed by 0.4 eV per atom on average, and a compound carries its elements' errors in proportion.", "The states at the Fermi level are averaged over about 0.1 eV.", "A label such as Zr1 counts that element's sites, in the structure's order.", "Our list of phases has no other structure of this formula, so none was compared."], "values": {"formation_energy_eV_per_atom": -1.179, "energy_above_hull_meV_per_atom": 15, "cohesive_energy_eV_per_atom": 5.18, "band_gap_eV": 0.0, "states_at_fermi_level_per_eV_per_atom": 0.31, "unenhanced_sommerfeld_coefficient_mJ_per_K2_per_mol_of_atoms": 0.74, "density_g_per_cm3": 6.46, "volume_Å3_per_atom": 26.58, "magnetic_order": "none", "formation_energy_with_spin_orbit_eV_per_atom": -1.176, "band_gap_with_spin_orbit_eV": 0.0, "states_at_fermi_level_with_spin_orbit_per_eV_per_atom": 0.32, "dimensions_of_bonding": 3, "is_polar": false, "nearest_neighbours_Å": {"Zr–P": 2.56, "Zr–Te": 2.87}, "neighbours": {"Zr1": "1 P at 2.56 Å, 5 Te (2 at 2.87, 2 at 2.91 and 1 at 3.06 Å) and 4 Zr at 3.66 Å [ZrPTe₅ octahedron, angles 81 to 97°]", "Zr2": "2 P at 2.62 Å, 4 Te (1 at 2.88, 1 at 2.94 and 2 at 2.98 Å) and 5 Zr (1 at 3.53 and 4 at 3.66 Å) [ZrP₂Te₄ octahedron, angles 81 to 95°]", "P": "6 Zr (2 at 2.56 and 4 at 2.62 Å)", "Te1": "4 Zr at 2.98 Å", "Te2": "4 Zr (2 at 2.91, 1 at 2.94 and 1 at 3.06 Å)", "Te3": "3 Zr (2 at 2.87 and 1 at 2.88 Å)"}, "lowest_mixture_of_other_formulas": [{"formula": "Zr4PTe4", "space_group": "C2/m", "share_of_atoms": 0.45, "formation_energy_eV_per_atom": -1.235, "structure_is_by_analogy": true}, {"formula": "ZrTe2", "space_group": "P-3m1", "share_of_atoms": 0.3, "formation_energy_eV_per_atom": -1.057, "structure_is_from": "the Materials Project"}, {"formula": "Zr2PTe2", "space_group": "R-3m", "share_of_atoms": 0.25, "formation_energy_eV_per_atom": -1.288, "structure_is_from": "the Materials Project"}], "energy_above_that_mixture_meV_per_atom": 15}, "structure": {"cell": {"a": 17.473, "b": 3.87, "c": 8.049, "beta": 102.32}, "sites": [["Zr", "4i", 0.1497, 0, 0.072], ["Zr", "4i", 0.4991, 0, 0.2188], ["P", "2a", 0, 0, 0], ["Te", "2c", 0, 0, 0.5], ["Te", "4i", 0.3283, 0, 0.1844], ["Te", "4i", 0.3338, 0, 0.6585]], "relaxed_in": "r²SCAN+rVV10", "before_relaxation": {"source": "a calculated one from the Alexandria database", "space_group": "C2/m", "cell": {"a": 17.553, "b": 3.869, "c": 8.119, "beta": 101.98}, "sites": [["Zr", "4i", 0.1492, 0, 0.0691], ["Zr", "4i", 0.4986, 0, 0.2168], ["P", "2a", 0, 0, 0], ["Te", "2c", 0, 0, 0.5], ["Te", "4i", 0.3277, 0, 0.1874], ["Te", "4i", 0.3344, 0, 0.6606]]}}, "notes_on_the_results": {"notes": ["Through its 1 P and 5 Te, Zr1 shares edges with 8 Zr, and corners with 2 Zr (Zr–P/Te–Zr 168 to 180°). Through its 2 P and 4 Te, Zr2 shares edges with 8 Zr, and corners with 5 Zr (Zr–P/Te–Zr 168 to 180°).", "The formation energy is relative to ω-Zr (lower in r²SCAN+rVV10 than its usual form), black P (measured enthalpies usually start from red P or else from white P, which lies higher) and trigonal Te.", "The relaxed crystal is itself among the listed phases, one from Alexandria.", "No lower state came from starting with parallel spins."]}, "run_times": {"relaxation_and_ground_state": ["The learned potential PET-MAD, first guess at the structure, which DFT may not use (10 atoms): 16 s on 4 vCPUs (AMD EPYC).", "r²SCAN+rVV10 single point, 2 runs (10 atoms): 17 s (36 k-points, spin-polarised) and 17 s (144 k-points, light settings) on 4 vCPUs (AMD EPYC).", "r²SCAN+rVV10 single point, 3 runs (10 atoms): from 11 s (144 k-points, spin-polarised, light settings) to 14 s (405 k-points) on 16 vCPUs (AMD EPYC), summing to 37 s.", "r²SCAN+rVV10 relaxation (10 atoms, 160 k-points, 6 steps): 21 s on 16 vCPUs (AMD EPYC).", "r²SCAN+rVV10 single point with band energies (10 atoms, 200 k-points, bands at 239 k-points): 17 s on 16 vCPUs (AMD EPYC).", "r²SCAN+rVV10 single point with density of states (10 atoms, 80 k-points, 640-point k-mesh for the density of states): 12 s on 16 vCPUs (AMD EPYC).", "r²SCAN+rVV10+SOC single point with density of states (10 atoms, 80 k-points, 640-point k-mesh for the density of states): 48 s on 16 vCPUs (AMD EPYC).", "Together these used 39 vCPU-minutes."]}}